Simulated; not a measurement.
{"formula": "Sr4Ir6O19", "space_group": "I23", "property": "relaxed structure and formation energy", "method": {"name": "r²SCAN", "program": "Our DFT code, and our DFT code for spin–orbit coupling, in r²SCAN's locally collinear form", "known_error": "On oxides and halides in our tests, it missed measured formation enthalpies by 0.07 eV per atom and volumes by 1% on average. Its competing phases and elements may have used any of our builds. Put on one zero, their energies agreed within 0.13 meV per atom in nine of ten, but about one magnetic run in fifty ended in another state."}, "notes": ["A learned potential took the relaxation's first steps, and DFT finished it. No distortion of lower symmetry was looked for, except any that an order of spins or orbitals brings, so the crystal may be unstable against one.", "The hull is built from a list of measured and predicted phases of these elements, in the same method. Most of those were relaxed by a learned potential and then loosely by DFT, which in a few left the potential's cell as it was.", "In our tests the cohesive energies of 22 transition metals missed by 0.4 eV per atom on average, and a compound carries its elements' errors in proportion.", "A label such as O1 counts that element's sites, in the structure's order.", "The formation energy is relative to fcc Sr (ferromagnetic in r²SCAN, unlike the real metal; the moments lower that metal by about 8 meV per Sr atom), fcc Ir and O₂ molecules.", "Our list of phases has no other structure of this formula, so none was compared.", "Without a U, r²SCAN can turn an insulating oxide or halide with moments into a metal.", "The magnetic orders were compared without spin–orbit coupling, which is strong on Ir, and can change which is lowest.", "r²SCAN can give a metal moments that are too large, or that the real one lacks, and can choose the wrong order."], "caution": "Some of these results are doubtful; see the notes after them.", "structure": {"cell": {"a": 9.273}, "sites": [["Sr", "8c", 0.1488, 0.1488, 0.1488], ["Ir", "12e", 0.1613, 0.5, 0], ["O", "2a", 0, 0, 0], ["O", "12d", 0.3595, 0, 0], ["O", "24f", -0.0039, 0.2918, 0.3397]], "relaxed_in": "r²SCAN", "before_relaxation": {"source": "a calculated one from the Alexandria database", "space_group": "I23", "cell": {"a": 9.391}, "sites": [["Sr", "8c", 0.1474, 0.1474, 0.1474], ["Ir", "12e", 0.1596, 0.5, 0], ["O", "2a", 0, 0, 0], ["O", "12d", 0.357, 0, 0], ["O", "24f", 0.0004, 0.2936, 0.3416]]}}, "values": {"formation_energy_eV_per_atom": -1.56, "energy_above_hull_meV_per_atom": 0, "cohesive_energy_eV_per_atom": 5.14, "band_gap_eV": 0.0, "states_at_fermi_level_per_eV_per_atom": 0.2, "unenhanced_sommerfeld_coefficient_mJ_per_K2_per_mol_of_atoms": 0.47, "density_g_per_cm3": 7.53, "volume_Å3_per_atom": 13.75, "magnetic_order": "antiferromagnetic", "kind_of_order_is_decided_in_this_method": true, "net_moment_μB_per_formula_unit": 0.0, "formation_energy_with_spin_orbit_eV_per_atom": -1.582, "band_gap_with_spin_orbit_eV": 0.0, "states_at_fermi_level_with_spin_orbit_per_eV_per_atom": 0.44, "dimensions_of_bonding": 3, "is_polar": false, "nearest_neighbours_Å": {"Ir–O": 1.92, "Sr–O": 2.39}, "neighbours": {"Sr": "7 O (1 at 2.39, 3 at 2.63 and 3 at 2.76 Å) [3 more O at 3.27 Å]", "Ir": "6 O (2 at 1.92, 2 at 1.93 and 2 at 1.98 Å) [IrO₆ octahedron, angles 82 to 102°]", "O1": "4 Sr at 2.39 Å", "O2": "2 Ir at 1.98 Å (98° apart) and 2 Sr at 2.76 Å", "O3": "2 Ir at 1.92 and 1.93 Å (129° apart) and 1 Sr at 2.63 Å"}, "shortest_distances_of_other_pairs_Å": {"Ir–Ir": 2.99, "Sr–Ir": 3.54, "Sr–Sr": 3.9}, "lowest_mixture_of_other_formulas": [{"formula": "Sr3Ir2O9", "space_group": "Cm", "share_of_atoms": 0.644, "formation_energy_eV_per_atom": -1.89, "structure_is_from": "our own calculations"}, {"formula": "IrO2", "space_group": "P4_2/mnm", "share_of_atoms": 0.345, "formation_energy_eV_per_atom": -0.949, "structure_is_from": "the Materials Project"}, {"formula": "O2", "space_group": "C2/m", "share_of_atoms": 0.011, "formation_energy_eV_per_atom": -0.028, "structure_is_from": "the Materials Project"}], "energy_above_that_mixture_meV_per_atom": -16}, "notes_on_the_results": {"notes": ["The values with spin–orbit coupling rest on a further run, with no atom moved and the spins started along c. All the others leave it out. In our tests on six compounds, our DFT code and VASP differed by 0.01 eV per atom on average in the coupling's effect on the formation energy. The states vary steeply with energy near the Fermi level, so their average can be far from the density at that level itself.", "The states at the Fermi level are averaged over about 0.1 eV. Its bands overlap so little that this average may be what gives it most of them, so they and the Sommerfeld coefficient are only rough.", "Through its 7 O, Sr shares edges with 3 Sr and 3 Ir, and corners with 6 Ir. Through its 6 O, Ir shares edges with 2 Sr and 1 Ir, and corners with 4 Sr and 4 Ir (Ir–O–Ir 129°).", "The relaxed crystal is itself among the listed phases, one from Alexandria.", "Any gap is under 0.05 eV, as the valence and conduction bands touch or nearly do.", "With spin–orbit coupling it has no gap, as the valence and conduction bands overlap by at least 0.10 eV.", "By the formula's charges, its Ir has four 5d electrons, and in an octahedron spin–orbit coupling usually leaves such an ion with no moment (J = 0). So the real crystal may well have no moments on Ir, and no order of them. In our tests K₂OsBr₆ and Ba₂YIrO₆ kept their moments even with the coupling, though both are really non-magnetic (Warzanowski et al., doi:10.1103/PhysRevB.108.125120, 2023; and Hammerath et al., arXiv:1707.06027, 2017).", "The run with the coupling was started afresh, and also from larger moments. The starts ended within 0.1 meV per atom of each other, and the first is given.", "With spin–orbit coupling, Ir's spin density can point many ways within each atom, and r²SCAN has no unique form for that. The run with it takes the locally collinear form, which follows the spin's direction at each point. The gap and Ir's spin can depend strongly on that choice, and on the code. The projected form, which is our DFT code's default and takes only the spin along one axis, tends to give narrower gaps, and the multicollinear form wider ones. None is known to be the most accurate. We haven't tested this form's energies or densities of states against another code."]}, "run_times": {"relaxation_and_ground_state": ["The learned potential PET-MAD, first guess at the structure, which DFT may not use (29 atoms): 13 s on 4 vCPUs (AMD EPYC).", "Our DFT code, r²SCAN single point, 10 runs: from 14 s (29 atoms, 4×4×4 k-mesh, light settings) to 1.9 min (29 atoms, 4×4×4 k-mesh, spin-polarised, light settings) on 4 vCPUs, summing to 10 min.", "Our DFT code, r²SCAN single point, 4 runs (spin-polarised): from 32 s (58 atoms, 108 k-points) to 97 s (58 atoms, 32 k-points, light settings) on 16 vCPUs, summing to 3.9 min.", "Our DFT code, r²SCAN relaxation, 3 runs: from 11 s (29 atoms, 5×5×5 k-mesh, 6 steps) to 96 s (58 atoms, 54 k-points, spin-polarised, 7 steps) on 16 vCPUs (AMD EPYC), summing to 2.0 min.", "Our DFT code, r²SCAN single point (58 atoms, 32 k-points, spin-polarised, light settings): 1.7 min on 16 vCPUs (Intel Xeon).", "Our DFT code, r²SCAN single point with band energies (58 atoms, 108 k-points, bands at 33 k-points, spin-polarised): 1.7 min on 16 vCPUs (AMD EPYC).", "Our DFT code, r²SCAN single point with band energies (58 atoms, 108 k-points, bands at 16 k-points, spin-polarised): 5 s on one H100 GPU.", "Our DFT code, r²SCAN single point with band energies (58 atoms, 32 k-points, bands at 11 k-points, with the density of states on a finer mesh, spin-polarised): 1.7 min on 16 vCPUs (Intel Xeon).", "Our DFT code, r²SCAN+SOC single point with band energies, 2 runs (58 atoms, 32 k-points, bands at 11 k-points, with a search for the band edges over many further k-points, with the density of states on a finer mesh): 48 to 64 min each on 16 vCPUs (Intel Xeon).", "Together these used 34 vCPU-hours and 5 s of an H100."]}}